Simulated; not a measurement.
{"formula": "Na3RhH6", "space_group": "Pnma", "property": "lattice thermal conductivity", "of": {"temperature_K": 300}, "method": {"name": "the phonons' Boltzmann equation with three-phonon, four-phonon and isotope scattering, and wave-like tunnelling between branches, on forces from r²SCAN", "program": "The DFT code, phono3py 4.13 and FourPhonon 1.3, with our own scripts for the force constants", "known_error": "In our tests near 300 K, some in PBEsol, crystals that were too anharmonic for this method or had imaginary modes came out at 0.3 to 4 times the measured value."}, "notes": ["The crystal is taken as perfectly ordered, and any mixing of its elements on one kind of site, as in a solid solution, would usually lower the conductivity, and greatly if their masses differ widely.", "An element's sites are numbered in the order in which the structure lists them.", "Wavevectors q are in the reciprocal axes of the conventional cell.", "The remaining notes are on the crystal's structure and ground state.", "The gap in r²SCAN is typically 20 to 30% too narrow, by our tests."], "caution": "Some of these results are doubtful; see the notes after them.", "structure": {"cell": {"a": 9.262, "b": 5.199, "c": 9.531}, "sites": [["Na", "4c", 0.0448, 0.25, 0.1272], ["Na", "4c", 0.2183, 0.25, 0.7505], ["Na", "4c", 0.397, 0.25, 0.0326], ["Rh", "4c", 0.2215, 0.25, 0.3996], ["H", "4c", 0.1263, 0.25, 0.545], ["H", "4c", 0.3118, 0.25, 0.25], ["H", "8d", 0.1093, 0.0308, 0.3372], ["H", "8d", 0.1694, 0.5225, 0.9635]], "relaxed_in": "r²SCAN", "starting_structure": "a calculated one from the Materials Project"}, "values": {"conductivity_W_per_m_K": null}, "ground_state": {"method": "r²SCAN", "program": "dft", "energy_above_hull_meV_per_atom": 0, "magnetic_order": "none"}, "notes_on_the_results": {"notes": ["The conductivity isn't settled, since the calculation gives its phonons a mean width of 11.0% of their frequencies, which is too wide for the method, whose limit is 8%. That width may be the method's error, since the crystal has stiff bonds, with phonons up to 2005 cm⁻¹, and where such bonds swing, as in a molecular ion, this method can overstate four-phonon scattering. Without four-phonon scattering, whose calculated rates are unsure once they are so high, the mean width would be 4.1%. The fitted force constants give no imaginary phonon.", "The solution itself came to 1.44 W/(m K), as a mean over directions. That and the figures below may be far off, and count as no values. In our tests, crystals that were too anharmonic mostly came out at 0.4 to 0.9 times their measured conductivities, but CuI at 4 times. The force constants were fitted to the forces in 36 randomly displaced supercells, with Born charges found by perturbation theory with r²SCAN.", "By direction, the solution came to 1.44 W/(m K) along a, 1.52 along b and 1.37 along c. These values by direction aren't settled, since the mesh of phonons is too coarse for them.", "The heat capacity is 2.01 MJ/(m³ K). In displacements as large as classical thermal motion's, the cubic forces are 21% of the harmonic ones. The strongest bonds set that figure, which says little of a loosely held atom. Over all the modes, most of which carry little heat, the phonons' widths are on average 11.0% of their frequencies, and would be 4.1% without four-phonon scattering. Four-phonon collisions make 21% of the scattering of those that carry the heat.", "Half of the heat is carried by phonons below 44 cm⁻¹, and nine tenths below 109, in a spectrum that reaches 2005 and whose widest gap runs from 982 to 1490. Half is carried by free paths of over 16 nm, in modes that hold 0.58% of the heat capacity. Half is carried by phonons that are faster than 2.4 km/s, and half by those that live longer than 6.6 ps. These medians follow whichever modes still carry the heat, so more scattering can raise them.", "By frequency, in steps of 20 cm⁻¹ from zero, the shares of the heat are 10, 35, 23, 12, 7, 4, 1, 2 and 2%, with 3% above 180. By branch, counted from the lowest at each wavevector, the first 6 carry 19, 26, 25, 3, 4 and 1%, and the other 114 together 22%.", "These are the 8 modes with the largest shares of the heat on this mesh of 175 wavevectors, each with its number of equivalent wavevectors, its frequency, speed and lifetime, and their joint share: branch 3 at q = (0, 0, 1/5), ×2, 33 cm⁻¹, 4.5 km/s, 14 ps, 4.6%; branch 3 at q = (1/5, 0, 0), ×2, 33 cm⁻¹, 4.3 km/s, 13 ps, 4.0%; branch 2 at q = (1/5, 0, 1/5), ×4, 27 cm⁻¹, 2.5 km/s, 21 ps, 4.0%; branch 3 at q = (1/5, 0, 1/5), ×4, 45 cm⁻¹, 3.9 km/s, 8.6 ps, 3.8%; branch 3 at q = (0, 1/7, 0), ×2, 45 cm⁻¹, 4.6 km/s, 7.2 ps, 3.5%; branch 2 at q = (1/5, 1/7, 0), ×4, 36 cm⁻¹, 3.1 km/s, 10 ps, 3.3%; branch 2 at q = (1/5, 0, 0), ×2, 18 cm⁻¹, 2.5 km/s, 28 ps, 2.9%; branch 2 at q = (1/5, 1/7, 1/5), ×8, 40 cm⁻¹, 2.7 km/s, 6.6 ps, 2.8%. The modes nearest Γ also stand for the longer waves that the mesh misses, so their shares, and those of the lowest frequencies, depend on the mesh. The four-phonon rates are sampled at random, so the lifetime and share of a mode that is scattered mostly that way can be far off.", "It would be 25% higher without four-phonon scattering, the same with one isotope of each element, and the same by relaxation times, which treat every collision as resisting the flow. Tunnelling between modes gives 29% of it, or 0.42 W/(m K), which is left out of the shares of the heat above. Our own correction for the longest sound waves, which phono3py's mesh samples poorly, gives 14% of the conductivity. In grains of 100 nm, whose walls scatter every phonon, it is 1.23 W/(m K), or 85% as much. That includes 0.42 W/(m K) of tunnelling, which was calculated again with the walls' scattering added to the modes' widths. Of the heat in those grains, tunnelling aside, half is carried below 50 cm⁻¹ and nine tenths below 122, and the lowest three branches carry 63%. Tunnelling isn't calculated again for the mean values without four-phonon scattering and with one isotope of each element, but is held at 0.42 W/(m K).", "By the fitted force constants, the lowest optical mode at Γ is 61 cm⁻¹, moving the atoms mostly along b, with 75% of its kinetic energy on Rh and 17% on Na (13% on Na2); and the lowest mode of the waves that double the cell, at q = (1/2, 0, 0), is 38 cm⁻¹, moving the atoms mostly along b, with 64% of its kinetic energy on Rh and 32% on Na (13% on Na2 and 11% on Na3). Under 40 cm⁻¹ the fit can be off by tens of cm⁻¹, and can hide a weak instability. A mode can be low because its atoms are heavy, so these shares needn't show which atom is held most loosely.", "At 300 K its phonons are strongly damped. Heat then also shifts their frequencies, which is left out, and can change the value by a third or more. The widths and the four-phonon share may be too high, and the conductivity too low, since the crystal has stiff bonds, with phonons up to 2005 cm⁻¹, and where such bonds swing, as in a molecular ion, this method can overstate four-phonon scattering. Hydrogen's zero-point motion is large, and its effect on the force constants is left out. In our test, r²SCAN gave LiH 1.5 times its measured conductivity, and NaH 3 times a pressed pellet's.", "A separate calculation of its harmonic spectrum, by frozen waves, found no imaginary mode at its own wavevectors."]}, "run_times": {"this_property": ["Drawing of randomly displaced supercells: 3 s on 4 vCPUs (AMD EPYC).", "r²SCAN single point, 40 runs: from 12 s (160 atoms, 4 k-points) to 48 s (200 atoms, 2×2×2 k-mesh) on 16 vCPUs (AMD EPYC), summing to 15 min.", "r²SCAN DFPT permittivity and Born charges with their ground state (40 atoms, 24 k-points, further k-points of its own for the field's response): 23 s on 16 vCPUs (AMD EPYC).", "phono3py and FourPhonon, phonon Boltzmann transport with three-phonon scattering and randomly sampled four-phonon processes, after a fit of force constants to given forces (40 atoms, 175 three-phonon q-points): 7.2 min on 16 vCPUs (AMD EPYC).", "Together these used 6.1 vCPU-hours."]}}